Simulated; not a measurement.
{"formula": "YbCoGa5", "space_group": "P4/mmm", "property": "shifts of the vibrations at Γ with pressure", "method": {"name": "harmonic modes at Γ, from force constants by perturbation theory in r²SCAN, in cells with 2% less and more volume, with the shape and atoms relaxed", "program": "The DFT code, with our own scripts for the modes and their slopes", "known_error": "In our only test on a metal, Sb, the slope was nearly twice the measured one, while in 14 insulators without moments, half of 62 measured slopes, all under 10 cm⁻¹ per GPa, were met within 0.4."}, "notes": ["A Grüneisen parameter is −d ln ν/d ln V, and a slope is that times the frequency over the bulk modulus, both at zero pressure and 0 K.", "In our tests, two codes' Grüneisen parameters differed by up to 0.15 for lines above 170 cm⁻¹, and mostly by up to 0.4 for those from 90 to 150, and none under 90 was compared. For a line near 90 cm⁻¹ that pressure softens fast, they were −5.9 and −4.4.", "In our tests on 20 non-magnetic metals in r²SCAN, 1.5 times the k-points along each axis changed the highest line's Grüneisen parameter by 3% or less in 18, and by 10 and 14% in the other two.", "The k-points can move a metal's low modes far: in our tests a denser mesh raised one by half in one metal, and made a large imaginary one real in another.", "The values leave out spin–orbit coupling.", "The remaining notes are on the crystal's structure and ground state.", "r²SCAN binds trivalent Yb too weakly, by about 0.6 eV for each Yb atom beyond its usual error, and divalent YbCl₂ by 0.4, in our tests against measurement. It also puts Yb's filled 4f levels too high, which narrows the gap of a compound of divalent Yb or closes it."], "caution": "Some of these results are doubtful; see the notes after them.", "structure": {"cell": {"a": 4.159, "c": 6.692}, "sites": [["Yb", "1a", 0, 0, 0], ["Co", "1b", 0, 0, 0.5], ["Ga", "1c", 0.5, 0.5, 0], ["Ga", "4i", 0, 0.5, 0.308]], "relaxed_in": "r²SCAN", "starting_structure": "a measured one from the Crystallography Open Database"}, "values": {"highest_mode_slope_cm-1_per_GPa": 5.3, "highest_mode_gruneisen_parameter": 1.92, "least_gruneisen_parameter_of_modes_from_50_cm-1": 1.11, "modes": [{"frequency_cm-1": 93, "symmetry": "Eg", "allowed_in": "Raman", "gruneisen_parameter": 1.4, "slope_cm-1_per_GPa": 1.4, "kinetic_energy_and_motion": "Ga 100%"}, {"frequency_cm-1": 106, "symmetry": "Eu", "allowed_in": "infrared", "gruneisen_parameter": 2.1, "slope_cm-1_per_GPa": 2.5, "kinetic_energy_and_motion": "Ga 64%, Yb 32%"}, {"frequency_cm-1": 108, "symmetry": "A2u", "allowed_in": "infrared", "gruneisen_parameter": 2.7, "slope_cm-1_per_GPa": 3.2, "kinetic_energy_and_motion": "Ga 87%"}, {"frequency_cm-1": 117, "symmetry": "B2u", "allowed_in": "neither Raman nor infrared", "gruneisen_parameter": 2.2, "slope_cm-1_per_GPa": 2.8, "kinetic_energy_and_motion": "Ga 100%"}, {"frequency_cm-1": 136, "symmetry": "Eu", "allowed_in": "infrared", "gruneisen_parameter": 1.2, "slope_cm-1_per_GPa": 1.8, "kinetic_energy_and_motion": "Ga 82%, Co 17%"}, {"frequency_cm-1": 152, "symmetry": "A2u", "allowed_in": "infrared", "gruneisen_parameter": 2.1, "slope_cm-1_per_GPa": 3.5, "kinetic_energy_and_motion": "Yb 57%, Ga 36%"}, {"frequency_cm-1": 179, "symmetry": "Eu", "allowed_in": "infrared", "gruneisen_parameter": 1.68, "slope_cm-1_per_GPa": 3.3, "kinetic_energy_and_motion": "Ga 53%, Yb 36%"}, {"frequency_cm-1": 184, "symmetry": "Eg", "allowed_in": "Raman", "gruneisen_parameter": 1.86, "slope_cm-1_per_GPa": 3.7, "kinetic_energy_and_motion": "Ga 100%"}, {"frequency_cm-1": 209, "symmetry": "B1g", "allowed_in": "Raman", "gruneisen_parameter": 1.11, "slope_cm-1_per_GPa": 2.5, "kinetic_energy_and_motion": "Ga 100%"}, {"frequency_cm-1": 217, "symmetry": "A2u", "allowed_in": "infrared", "gruneisen_parameter": 2.01, "slope_cm-1_per_GPa": 4.7, "kinetic_energy_and_motion": "Co 82%, Ga 18%"}, {"frequency_cm-1": 225, "symmetry": "A1g", "allowed_in": "Raman", "gruneisen_parameter": 1.16, "slope_cm-1_per_GPa": 2.8, "kinetic_energy_and_motion": "Ga 100%"}, {"frequency_cm-1": 254, "symmetry": "Eu", "allowed_in": "infrared", "gruneisen_parameter": 1.92, "slope_cm-1_per_GPa": 5.3, "kinetic_energy_and_motion": "Co 58%, Ga 40%"}], "bulk_modulus_GPa": 92, "percent_change_of_axes_for_1_percent_of_volume": {"a": 0.34, "c": 0.33}}, "ground_state": {"method": "r²SCAN", "program": "dft", "energy_above_hull_meV_per_atom": 0, "magnetic_order": "none"}, "notes_on_the_results": {"notes": ["If it's really a metal, free electrons largely hide the infrared lines.", "A separate calculation of its harmonic spectrum, by frozen waves, found no imaginary mode at its own wavevectors.", "The remaining notes are on the crystal's structure and ground state.", "Spin–orbit coupling takes the ground state's density of states at the Fermi level from 0.39 to 0.50 per eV per atom."]}, "run_times": {"this_property": ["r²SCAN relaxation in a fixed cell, 5 runs (7 atoms, 720 k-points): from 8 s (1 step) to 14 s (3 steps) on 16 vCPUs (Intel Xeon), summing to 57 s.", "r²SCAN DFPT Γ-point phonons with their ground state, 3 runs (7 atoms, 720 k-points): 8.5 to 11 min each on 16 vCPUs (Intel Xeon), summing to 28 min.", "Together these used 7.9 vCPU-hours."]}}